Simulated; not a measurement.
{"formula": "Ag2CuPSe4", "space_group": "I-4", "property": "surface energy and band edges", "of": {"face": "(0 0 1)", "terminations": ["Ag (out of AgCu), with 2 Se at 1.35 Å beneath it as cut", "Cu (out of AgCu), with 2 Se at 1.35 Å beneath it as cut"]}, "method": {"name": "r²SCAN on a slab, with HSE06 for the band edges that are marked so", "program": "dft", "known_error": "In our tests on ten faces, ionisation energies were on average 0.4 eV off in HSE06 and 0.8 in r²SCAN, and up to 1.1 and 1.7 too low (MgO), and seven faces' affinities 0.3 and 0.4 eV off on average, and up to 0.9 and 1.2; the surface energy is untested."}, "notes": ["The cut shares one plane's atoms unevenly between the two sides, and a face that ends in a whole plane can have very different values.", "The cut breaks 5.7 Ag–Se (2.63 Å) and 5.7 Cu–Se (2.39 Å) bonds per nm², for the two new faces together.", "The slab's two sides differ, so its energy and stress are their means, and any pair of numbers is in the order of the terminations.", "The slab is bare and stoichiometric. A learned potential (PET-OMat) chose its cut and starting positions, from which r²SCAN relaxed it, with its middle held. A reconstruction may have been missed.", "The remaining notes are on the crystal's structure and ground state.", "r²SCAN puts Cu's and Ag's filled d levels too high, so such a compound's gap is typically 0.6 to 1.1 eV too narrow, and can close."], "caution": "Some of these results are doubtful; see the notes after them.", "values": {"mean_surface_energy_J_per_m2": 0.26, "ionisation_energy_eV": [4.99, 5.16], "electron_affinity_eV": [4.36, 4.52], "ionisation_energy_hse06_eV": [5.34, 5.52], "electron_affinity_hse06_eV": [4.06, 4.24], "mean_tensile_surface_stress_averaged_over_directions_N_per_m": 0.4, "outer_atoms_move_out_from_slab_middle_A": [{"Ag": -1.06}, {"Cu": -1.24}]}, "structure": {"cell": {"a": 5.94, "c": 10.575}, "sites": [["Ag", "2a", 0, 0, 0], ["Ag", "2c", 0, 0.5, 0.25], ["Cu", "2b", 0, 0, 0.5], ["P", "2d", 0, 0.5, 0.75], ["Se", "8g", 0.202, 0.2648, 0.6273]], "relaxed_in": "r²SCAN", "starting_structure": "a calculated one from the Alexandria database", "slab": {"atoms": 32, "thickness_A": 21.1, "surface_cell": {"a": 5.94, "b": 5.94, "gamma": 90.0}}}, "ground_state": {"method": "r²SCAN", "program": "dft", "energy_above_hull_meV_per_atom": 13, "magnetic_order": "none"}, "notes_on_the_results": {"notes": ["Relaxing moves Cu atoms by up to 1.2 Å, so the values are of a face that has rearranged, and may no longer end as it was cut."]}, "run_times": {"this_property": ["The learned potential PET-OMat, first guess at the structure, which DFT may not use (8 atoms): 12 s on 4 vCPUs (AMD EPYC).", "The learned potential PET-OMat, screening and relaxations of candidate slabs, 3 runs (at most 128 atoms): from 69 s (1 face) to 5.9 min (14 faces) on 16 vCPUs, summing to 8.7 min.", "r²SCAN single point, 15 runs: from 23 s (24 atoms, 25 k-points, cell with vacuum) to 3.2 min (40 atoms, 64 k-points, cell with vacuum) on 16 vCPUs, summing to 23 min.", "r²SCAN single point, 6 runs: from 44 s (8 atoms, 175 k-points) to 77 s (24 atoms, 9 k-points, cell with vacuum) on 4 vCPUs (Intel Xeon), summing to 6.3 min.", "r²SCAN relaxation in a fixed cell, 7 runs (cell with vacuum): from 37 s (32 atoms, 16 k-points, 5 steps) to 3.7 min (40 atoms, 36 k-points, 6 steps) on 16 vCPUs, summing to 13 min.", "r²SCAN single point with band energies (32 atoms, 25 k-points, bands at 38 k-points, cell with vacuum): 85 s on 16 vCPUs (Intel Xeon).", "r²SCAN single point with band energies, 2 runs (8 atoms, bands at 1 k-point): 12 s (75 k-points) and 17 s (5×5×5 k-mesh) on 4 vCPUs (Intel Xeon).", "HSE06 single point with band energies (8 atoms, 75 k-points, bands at 2 k-points): 37 s on 16 vCPUs (Intel Xeon).", "HSE06 single point, 2 runs (24 atoms, 9 k-points, cell with vacuum): 1.9 to 2.2 min each on 16 vCPUs (Intel Xeon).", "Together these used 14 vCPU-hours.", "These runs were for 5 cuts of its faces together."]}}